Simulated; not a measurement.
{"what": "The passage of one Nb atom through monolayer 1H-MoS₂ with two neighbouring empty S columns.", "series": ["Metals through monolayer 1H-MoS₂ with two neighbouring empty S columns (the metal changes)", "Nb through openings in monolayer 1H-MoS₂ (the opening changes)"], "method": "Plane-wave PAW DFT in our DFT code, with a smooth cutoff about 450 eV, Gaussian smearing of 0.01 eV, a dipole correction and a search for lower electronic states at each minimum and top. Structures, and every value that names no other method, are from r²SCAN+rVV10 on Γ alone, at its own lattice constant. The values of HSE06+rVV10, rev-vdW-DF2, RPBE are single points at those structures, and not their own minima or saddles. HSE06's rVV10 has our DFT code's own fitted damping. RPBE has no dispersion. Each value under energies includes the change that r²SCAN+rVV10 gave on a Γ-centred 3×3 k-mesh. The periodic cell is neutral, with one guest, and the sheet free-standing, with no substrate, metal film or field. Energies are static, with no zero-point or thermal terms, and with collinear spin and no spin–orbit coupling.", "search": "The learned potential PET-MAD-S 1.6 proposed the structures: it dropped the atom on up to ten spots of each face (or of one, where they're alike) and put it at 16 random places in the sheet, all within 3.0 Å of the defect's middle, and relaxed 13 ways through, of which 3 had their minima relaxed in DFT. The minima and tops given here were then relaxed in r²SCAN+rVV10, with every atom free and the cell fixed, the tops by a climbing elastic band. The atom was also dropped into the widest channel in r²SCAN+rVV10 itself. The path is the lowest over all those hops, which may be joined through copies by symmetry. Hops that looked far lower than the highest weren't climbed. No path was tried on which the atom stays behind in place of one of the sheet's, so a lower route may exist. The landings and the path were chosen on the coarser k-mesh. In choosing the deepest minimum, one more within 0.15 eV of the lowest was also compared on the finer one.", "lab_check": "The barriers are unchecked, as we found no measured one for a metal's passage through a known opening. Against related measurements, mostly on supported sheets or bulk crystals, r²SCAN+rVV10 missed two of our marks. Taking a top under the free atom's energy plus 0.3 eV as passable, it gave 4 of 5 reported outcomes (3 of them inferred with DFT's help), but not the only one that was blocked, Au at bilayer silica. For K on graphene it gave a binding 46% (0.46 eV) stronger, and a height just over 7% lower, than those on graphite, against marks of 25% and 7%. It met our marks on 6 bond lengths in graphene's holes (1.2% off on average; 4 are EXAFS fits of N-doped carbon powders) and on adatoms' sites and magnetism (5 of 6 right, but not Co's site).", "known_errors": "The search can miss a lower path or minimum. A second one, with other random starts and twice the effort, moved 5 of 58 random cases' barriers by over 0.1 eV: one down by 0.4 eV (53%), and four up by 8 to 14%. Another learned potential led DFT to a barrier over 0.1 eV lower in 2 of 27 (by 4 to 5%), and to such a deeper minimum in 1 of 28 (by 7% of its binding). Cells about twice as large moved 10 barriers by 0.05 eV on average (1.5% of their mean, but 45% of the smallest), and their binding energies by up to 7%, though the cases that depend most on the k-mesh weren't among them. In 4 cases VASP, on the same structures, differed by up to 0.02 eV in the barrier (at most 8%) and up to 0.13 eV in the binding energy (29% of that one).", "definitions": "A minimum counts if the guest has pulled none of the sheet's atoms from its place and lies within 3.8 Å of the defect's axis, or else only where no other was found. A landing is the lowest such one that an atom dropped from that side relaxed into, which can lie within the sheet, or at which the proposed paths stopped at over 2.1 Å from the middle on that side, if the way from there has the same top. A barrier is the path's top over that landing, so it leaves out the energy to get away again afterwards. The binding energy is the free atom's and the empty sheet's, less that of the deepest minimum that counts, which needn't lie on the path. A height is over the sheet's middle plane, as that lies about the atom. The solid metal is bcc Nb.", "empty_sheet": {"cell": "Mo27S50", "unstrained_lattice_constant_A": 3.172, "faces_are_alike": true, "widest_straight_channel_radius_to_the_nuclei_A": 1.66, "cell_moment_muB": {"r²SCAN+rVV10": 0.0, "HSE06+rVV10": 0.0, "rev-vdW-DF2": 0.0, "RPBE": 0.0}, "highest_filled_and_lowest_empty_level_from_the_upper_vacuum_eV": {"r²SCAN+rVV10": [-6.01, -5.29], "HSE06+rVV10": [-6.29, -5.13]}, "about": "This is the lowest form that was found from starts near the plain cut. One whose atoms have hopped to other sites could be lower.", "largest_move_as_the_opening_relaxed_A": 0.32}, "free_atom_moment_muB": {"r²SCAN+rVV10": 5.0, "HSE06+rVV10": 5.0, "rev-vdW-DF2": 5.0, "RPBE": 5.0}, "outcome": "A trap lies on the path, out of which the atom has to climb about 2.5 eV in r²SCAN+rVV10, more than the barrier from above. In r²SCAN+rVV10 the opening holds the atom 3.7 eV more tightly than the perfect sheet does, so getting away costs more than passing.", "energies": {"barrier_from_above_eV": {"r²SCAN+rVV10": 2.18, "HSE06+rVV10": 2.11, "rev-vdW-DF2": 2.13, "RPBE": 2.25}, "binding_energy_eV": {"r²SCAN+rVV10": 6.34, "HSE06+rVV10": 6.65, "rev-vdW-DF2": 6.75, "RPBE": 5.71}, "top_over_the_free_atom_eV": {"r²SCAN+rVV10": -4.11, "HSE06+rVV10": -4.56, "rev-vdW-DF2": -4.56, "RPBE": -3.35}, "top_over_the_deepest_minimum_eV": {"r²SCAN+rVV10": 2.22, "HSE06+rVV10": 2.08, "rev-vdW-DF2": 2.19, "RPBE": 2.36}, "deepest_minimum_over_the_solid_metal_eV": {"r²SCAN+rVV10": 0.43}, "top_over_the_solid_metal_eV": {"r²SCAN+rVV10": 2.65}, "deepest_minimum_over_an_adatom_on_the_perfect_sheet_eV": {"r²SCAN+rVV10": -3.68, "HSE06+rVV10": -3.96, "rev-vdW-DF2": -3.78, "RPBE": -3.55}, "top_over_an_adatom_on_the_perfect_sheet_eV": {"r²SCAN+rVV10": -1.45, "HSE06+rVV10": -1.88, "rev-vdW-DF2": -1.59, "RPBE": -1.19}}, "landing_from_above": {"nearest_neighbours_A": {"Mo": [2.52, 2.59, 2.59], "S": [2.58, 2.81]}, "guest_hirshfeld_moment_muB": 0.02, "guest_bader_charge_e": 0.92, "largest_move_of_a_sheet_atom_A": 0.45, "cell_moment_muB": {"r²SCAN+rVV10": 1.0, "HSE06+rVV10": 1.0, "rev-vdW-DF2": 1.0, "RPBE": 1.0}, "highest_filled_and_lowest_empty_level_from_the_upper_vacuum_eV": {"r²SCAN+rVV10": [-5.31, -4.89], "HSE06+rVV10": [-5.65, -4.74]}}, "top_of_the_path": {"nearest_neighbours_A": {"Mo": [2.3, 2.55, 2.85, 3.15], "S": [2.5, 2.65, 2.66]}, "guest_hirshfeld_moment_muB": 0.02, "guest_bader_charge_e": 1.17, "sheet_bonds_opened": ["Mo–S from 2.53 to 4.71 Å", "Mo–S from 2.53 to 3.94 Å"], "sheet_bonds_made": ["Mo–S from 3.59 to 2.42 Å", "Mo–S from 3.59 to 2.54 Å"], "largest_move_of_a_sheet_atom_A": 1.73, "cell_moment_muB": {"r²SCAN+rVV10": 1.0, "HSE06+rVV10": 1.0, "rev-vdW-DF2": 1.0, "RPBE": 1.0}, "highest_filled_and_lowest_empty_level_from_the_upper_vacuum_eV": {"r²SCAN+rVV10": [-5.51, -5.11], "HSE06+rVV10": [-5.86, -5.04]}, "energy_of_bending_the_sheet_alone_eV": 2.2}, "lower_minimum_with_an_atom_of_the_sheet_out_of_its_place": {"under_the_deepest_that_counts_eV": 0.34, "from_the_axis_A": 2.35, "nearest_neighbours_A": {"Mo": [2.46, 2.6, 2.83], "S": [2.54, 2.69]}, "sheet_bonds_opened": ["Mo–S from 2.38 to 3.64 Å", "Mo–S from 2.53 to 4.81 Å"], "sheet_bonds_made": ["Mo–S from 3.59 to 2.38 Å", "Mo–S from 4.73 to 2.56 Å"]}, "structures": {"about": "Cartesian positions in Å, from r²SCAN+rVV10, of the guest and of 24 of the sheet's atoms about its way.", "cell": [[14.276, 8.242, 0.0], [-14.276, 8.242, 0.0], [0.0, 0.0, 17.0]], "empty": ["Mo 3.91 -3.18 0.00", "Mo 2.15 -0.56 0.00", "S 3.81 -1.35 1.55", "S 3.81 -1.35 -1.55", "Mo 5.48 -0.45 0.00", "Mo -0.66 -0.38 0.00", "Mo -2.22 2.19 0.00", "S -2.34 4.01 1.55", "S -2.34 4.01 -1.55", "Mo 0.59 2.14 0.00", "S 2.14 1.23 1.56", "S 2.14 1.23 -1.56", "Mo -0.80 4.97 0.00", "S 0.73 3.98 1.55", "S 0.73 3.98 -1.55", "Mo 3.86 2.23 0.00", "S 5.49 1.37 1.55", "S 5.49 1.37 -1.55", "Mo 2.35 4.97 0.00", "S 3.93 4.07 1.54", "S 3.93 4.07 -1.55", "Mo 0.79 -3.02 0.00", "S -2.11 -1.22 1.58", "S -2.11 -1.22 -1.58"], "landing_from_above": ["Nb -0.82 0.96 1.61", "Mo 3.90 -3.18 0.02", "Mo 2.14 -0.52 0.01", "S 3.79 -1.35 1.57", "S 3.82 -1.35 -1.51", "Mo 5.47 -0.45 0.04", "Mo -0.51 -0.75 -0.21", "Mo -2.27 2.33 -0.05", "S -2.35 4.10 1.52", "S -2.34 4.15 -1.63", "Mo 0.65 2.27 -0.08", "S 1.98 1.21 1.64", "S 2.20 1.25 -1.57", "Mo -0.80 5.05 -0.05", "S 0.73 4.05 1.51", "S 0.74 4.11 -1.63", "Mo 3.85 2.24 0.04", "S 5.46 1.37 1.58", "S 5.47 1.38 -1.50", "Mo 2.36 5.01 -0.01", "S 3.91 4.09 1.56", "S 3.95 4.06 -1.52", "Mo 0.75 -3.11 -0.04", "S -2.03 -1.31 1.54", "S -2.25 -1.34 -1.68"], "top_of_the_path": ["Nb 2.30 1.89 0.66", "Mo 3.97 -3.18 0.06", "Mo 2.12 -0.92 0.17", "S 3.87 -1.34 1.69", "S 3.76 -1.33 -1.49", "Mo 5.47 -0.38 0.00", "Mo -0.55 -0.72 0.02", "Mo -2.43 2.49 -0.03", "S -2.39 4.20 1.60", "S -2.38 4.24 -1.60", "Mo -0.15 2.18 0.04", "S 0.62 0.43 1.79", "S 1.09 0.65 -1.35", "Mo -0.79 5.04 0.03", "S 0.80 3.86 1.59", "S 0.73 3.88 -1.47", "Mo 4.36 2.51 -0.18", "S 5.65 1.45 1.52", "S 5.69 1.32 -1.70", "Mo 2.45 4.96 -0.01", "S 4.09 4.18 1.54", "S 4.04 4.28 -1.70", "Mo 0.90 -3.17 0.03", "S -2.22 -1.33 1.56", "S -2.17 -1.30 -1.61"]}, "run_times": ["relaxation with r²SCAN+rVV10 in our DFT code (3 atoms): 6 s on 8 vCPUs (AMD EPYC).", "starting structures, relaxed by the learned potential PET-MAD-S 1.6 (77 atoms): 58 s on 4 vCPUs (AMD EPYC).", "r²SCAN+rVV10 relaxations in our DFT code, with searches for lower electronic states, 31 runs (77 to 78 atoms): 103 to 1,423 s each on 16 vCPUs (AMD EPYC, AMD EPYC 9755, Intel Xeon).", "a search for resting places and paths, by the learned potential PET-MAD-S 1.6 (78 atoms): 1,568 s on 8 vCPUs (Intel Xeon).", "r²SCAN+rVV10 climbing elastic band in our DFT code, with a search for lower electronic states at its top, 6 runs (78 atoms): 744 to 6,381 s each on 16 vCPUs (AMD EPYC, Intel Xeon).", "single points in our DFT code, with searches for lower electronic states, by r²SCAN+rVV10, rev-vdW-DF2, RPBE, 6 runs (1 to 78 atoms): 61 to 965 s each on 16 vCPUs (AMD EPYC, AMD EPYC 9755, Intel Xeon).", "HSE06+rVV10 single point in our DFT code, started from r²SCAN+rVV10's, with searches for lower electronic states, 3 runs (78 atoms): 36 to 46 s each on one H100.", "single points in our DFT code, with searches for lower electronic states, by r²SCAN+rVV10 (77 atoms): 576 s on 16 vCPUs (Intel Xeon).", "HSE06+rVV10 single point in our DFT code, started from r²SCAN+rVV10's, with searches for lower electronic states, 2 runs (1 to 77 atoms): 25 to 68 s each on one H200.", "r²SCAN+rVV10 relaxation of the solid metal in our DFT code (1 atoms): 9 s on 8 vCPUs (AMD EPYC)."]}